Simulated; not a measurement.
{"formula": "MgRh5", "space_group": "Cm", "property": "electric field gradients and quadrupole couplings", "method": {"name": "r²SCAN", "program": "dft", "known_error": "In our tests on 74 crystals, none a known magnet or with a U, 83 quadrupole couplings lay typically 10% from the measured ones, but small ones can be far off, and in four salts with nearly degenerate d orbitals Fe's Mössbauer splittings were mostly 1.6 to 3 times too large."}, "notes": ["The gradients are for atoms at rest. Vzz is the tensor's principal value of largest size. A coupling is the size of eQVzz/h, for the isotope's tabulated quadrupole moment Q (Stone, IAEA, INDC(NDS)-0833, 2021). A site's number counts its element's sites in the structure's order.", "The gradients are those of the magnetic state, whose order, uneven filling of the orbitals or slight distortion can give a site a gradient or an asymmetry that the structure's symmetry forbids. Where it makes a site's atoms differ, the largest is given. An NQR line leaves out the hyperfine field of that order, which would split it."], "caution": "The crystal's structure or ground state is in some doubt; see the notes after the results.", "structure": {"cell": {"a": 9.786, "b": 2.728, "c": 6.528, "beta": 104.54}, "sites": [["Mg", "2a", 0, 0, 0], ["Rh", "2a", 0.0533, 0, 0.6098], ["Rh", "2a", 0.328, 0, 0.6659], ["Rh", "2a", 0.3808, 0, 0.2823], ["Rh", "2a", 0.6605, 0, 0.3331], ["Rh", "2a", 0.726, 0, 0.9498]], "relaxed_in": "r²SCAN", "starting_structure": "a calculated one from the Materials Project"}, "values": {"sites": {"Mg": {"Vzz_1e21_V_per_m2": 1.13, "asymmetry": 0.28, "Vzz_axis": "along b (towards a neighbouring Mg)", "isotope": "25Mg", "quadrupole_coupling_size_MHz": 5.44, "highest_NQR_line_MHz": 1.61}, "Rh1": {"Vzz_1e21_V_per_m2": -3.97, "asymmetry": 0.65}, "Rh2": {"Vzz_1e21_V_per_m2": -5.28, "asymmetry": 0.17}, "Rh3": {"Vzz_1e21_V_per_m2": -1.98, "asymmetry": 0.34}, "Rh4": {"Vzz_1e21_V_per_m2": -2.87, "asymmetry": 0.79}, "Rh5": {"Vzz_1e21_V_per_m2": -2.71, "asymmetry": 0.56}}}, "ground_state": {"method": "r²SCAN", "program": "dft", "energy_above_hull_meV_per_atom": 67, "magnetic_order": "ferromagnetic", "kind_of_order_is_decided_in_this_method": false}, "notes_on_the_results": {"notes": ["At Rh1, Rh2, Rh3, Rh4 and Rh5, a coarser mesh of k-points may change the gradient by up to a quarter, or by 0.04 × 10²¹ V/m² where it is small.", "The remaining notes are on the crystal's structure and ground state.", "The magnetic order is undecided, since the lowest states are too close to rank with confidence. DFT often gives a metal weak moments that the real one lacks, so this one's may not be real."]}, "run_times": {"this_property": ["r²SCAN single point with electric field gradients, 2 runs (6 atoms, spin-polarised): 2.5 min (2,450 k-points) and 4.9 min (5,400 k-points) on 16 vCPUs (AMD EPYC)."]}}